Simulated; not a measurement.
{"formula": "La3Rh7Pt2", "space_group": "R-3m", "property": "plasma frequency and Fermi velocity", "method": {"name": "r²SCAN", "program": "The DFT code and BoltzTraP2 26.3.1", "known_error": "In our tests on 28 metals, its plasma frequencies missed the measured ones by 13% in the median and were mostly too high, most of all in the magnets Fe and FeSn, at 1.7 and 2.6 times the measured."}, "notes": ["BoltzTraP2 interpolated the bands from 663 irreducible k-points. The sums over the Fermi surface are at 300 K, without spin–orbit coupling. The plasma frequency is Drude's, unscreened. All electrons are taken to have one mean free path λ, which isn't calculated. Correlations that make electrons heavier are left out."], "structure": {"cell": {"a": 5.353, "c": 26.6}, "sites": [["La", "3a", 0, 0, 0], ["La", "6c", 0, 0, 0.1385], ["Rh", "3b", 0, 0, 0.5], ["Rh", "18h", 0.1665, 0.8335, 0.2511], ["Pt", "6c", 0, 0, 0.3328]], "relaxed_in": "r²SCAN", "starting_structure": "a calculated one from the Open Quantum Materials Database"}, "values": {"plasma_frequency_eV": 3.12, "rms_fermi_velocity_1e5_m_per_s": 3.13, "resistivity_times_mean_free_path_1e-16_ohm_m2": 16.9, "lowest_plasma_frequency_eV": 2.8, "highest_plasma_frequency_eV": 3.27, "resistivity_times_mean_free_path_along_best_axis_1e-16_ohm_m2": 16.0, "resistivity_times_mean_free_path_along_worst_axis_1e-16_ohm_m2": 19.1}, "ground_state": {"method": "r²SCAN", "program": "dft", "energy_above_hull_meV_per_atom": 23, "magnetic_order": "none"}, "notes_on_the_results": {"notes": ["The plasma frequency is 3.27 eV in the ab plane and 2.80 along c, with a root mean square of 3.12. On their own k-mesh, these sums have 0.70 states per eV and atom at the Fermi level.", "The resistivity times λ is 16.0 × 10⁻¹⁶ Ω m² in the ab plane and 19.1 along c, with a harmonic mean of 16.9."]}, "run_times": {"this_property": ["r²SCAN single point with band energies (12 atoms, 242 k-points, bands at 48 k-points): 32 s on 4 vCPUs (AMD EPYC).", "r²SCAN single point with band energies, 6 runs (12 atoms, 242 k-points): from 13 s (bands at 98 k-points) to 39 s (bands at 663 k-points) on 16 vCPUs (AMD EPYC), summing to 2.8 min.", "BoltzTraP2, band interpolation and Boltzmann transport, 4 runs (12 atoms, 8 bands): from 3 s (48 irreducible k-points) to 4 s (663 irreducible k-points) on 4 vCPUs (Intel Xeon), summing to 13 s.", "Together these used 47 vCPU-minutes."]}}